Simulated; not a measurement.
{"formula": "Ba3Fe2RhO9", "space_group": "P-3m1", "property": "electronic permittivity and Born charges", "method": {"name": "HSE06 perturbation theory, with the ions held, on the structure from r²SCAN+U (U = 2.5 eV on Fe), in its magnetic order", "program": "dft", "known_error": "In our tests of HSE06 on 15 magnetic insulators, beside four in which it gave no value or didn't finish, the electronic permittivity was typically 6% from the measured one, and no crystal's mean error was much over 10%, except in two compounds of Eu, whose values were 20 and 51% too high, but no tested crystal had a moment on a 4d or 5d metal."}, "notes": ["The indices and the reflectance, at normal incidence, hold well below the gap and above the vibrations, and the polarisability is by Clausius and Mossotti's relation. A single permittivity is a mean over directions, and the single index and the reflectance follow from the mean electronic permittivity. The principal indices are listed lowest first, and the birefringence is their spread.", "Tensors have x along a and y in the plane of a and b, and a Born tensor is that of the atom at its site's listed position, with a row for each direction of the field. An element's sites are numbered in the structure's order.", "The structure's stability wasn't tested in HSE06.", "The remaining notes are on the crystal's structure and ground state.", "r²SCAN+U can choose the wrong magnetic order, or give one to a crystal that really has none."], "caution": "Some of these results are doubtful; see the notes after them.", "values": {"electronic_permittivity": 7.59, "refractive_index": 2.75, "principal_refractive_indices": [2.691, 2.786, 2.786], "birefringence": 0.094, "reflectance_below_the_gap": 0.218, "electronic_polarisability_Å3_per_formula_unit": 32.1, "electronic_permittivity_tensor": [[7.76, 0, 0], [0, 7.76, 0], [0, 0, 7.24]], "born_charges_e": [{"site": "Ba1", "mean": 2.72, "tensor": [[2.14, 0, 0], [0, 2.14, 0], [0, 0, 3.89]]}, {"site": "Ba2", "mean": 2.73, "tensor": [[3.04, 0, 0], [0, 3.04, 0], [0, 0, 2.13]]}, {"site": "Fe", "mean": 5.34, "tensor": [[5.48, 0, 0], [0, 5.48, 0], [0, 0, 5.07]]}, {"site": "Rh", "mean": 7.75, "tensor": [[8.09, 0, 0], [0, 8.09, 0], [0, 0, 7.09]]}, {"site": "O1", "mean": -2.99, "tensor": [[-2.36, 0, 0], [0, -3.59, -0.65], [0, -0.94, -3.04]]}, {"site": "O2", "mean": -2.94, "tensor": [[-3.67, 1.06, -1.48], [1.06, -2.44, 0.85], [-1.18, 0.68, -2.71]]}]}, "structure": {"cell": {"a": 5.693, "c": 6.982}, "sites": [["Ba", "1a", 0, 0, 0], ["Ba", "2d", "1/3", "2/3", 0.3359], ["Fe", "2d", "1/3", "2/3", 0.8543], ["Rh", "1b", 0, 0, 0.5], ["O", "3e", 0.5, 0, 0], ["O", "6i", 0.1618, 0.8382, 0.6605]], "relaxed_in": "r²SCAN+U (U = 2.5 eV on Fe)", "starting_structure": "a calculated one from the Alexandria database"}, "ground_state": {"method": "r²SCAN+U", "program": "dft", "energy_above_hull_meV_per_atom": 15, "magnetic_order": "antiferromagnetic"}, "notes_on_the_results": {"notes": ["Where the gap without exact exchange is narrow or closed, as it is here, HSE06's electronic permittivity can be far off.", "The remaining notes are on the crystal's structure and ground state.", "The crystal lies 15 meV per atom above another structure of this formula, one built by analogy with a form of Ba₃Fe₂TiO₉, in space group P6_3mc.", "The crystal has moments on Rh, which has no U, and in our tests on such compounds the gap in r²SCAN+U was typically a third of HSE06's.", "The ground state leaves out spin–orbit coupling, which is strong on Rh, and can change or remove the moments, and with them the order and any gap."]}, "run_times": {"this_property": ["HSE06 single point (30 atoms, 36 k-points, spin-polarised): 7.6 min on 16 vCPUs (Intel Xeon).", "HSE06 DFPT permittivity and Born charges with their ground state (30 atoms, 36 k-points, further k-points of its own for the field's response, spin-polarised): 16 min on 32 vCPUs (AMD EPYC).", "Together these used 10 vCPU-hours."]}}